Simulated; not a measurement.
{"formula": "KMgP", "space_group": "P4/nmm", "property": "effective masses", "method": {"name": "r²SCAN without spin–orbit coupling or phonons, as the bare bands' conductivity masses, averaged over each edge's carriers at 300 K", "program": "The DFT code and BoltzTraP2 26.3.1", "known_error": "In our tests against HSE06 with spin–orbit coupling, r²SCAN's mean masses were 8% off for the electrons of 12 semiconductors and 13% off for the holes of nine, which were mostly too light."}, "notes": ["A carrier's mass is the harmonic mean over directions.", "The distance to the next band is the least at one k-point, among the states within 0.1 eV of the edge.", "The remaining notes are on the crystal's structure and ground state.", "The gap in r²SCAN is typically 20 to 30% too narrow, by our tests."], "values": {"electron_mass_mₑ": 0.25, "electron_masses_by_direction_mₑ": {"in the ab plane": 0.23, "along c": 0.29}, "electron_density_of_states_mass_mₑ": 0.24, "effective_density_of_conduction_states_at_300_K_per_cm3": 3e+18, "conduction_bottom_at": "Γ", "distance_to_the_next_conduction_band_eV": 0.19, "hole_mass_mₑ": 0.96, "hole_masses_by_direction_mₑ": {"in the ab plane": 0.66, "along c": 13}, "hole_density_of_states_mass_mₑ": 3.3, "effective_density_of_valence_states_at_300_K_per_cm3": 1.5e+20, "valence_top_at": "Z", "distance_to_the_next_valence_band_eV": 0.0}, "structure": {"origin_choice": 2, "cell": {"a": 4.448, "c": 7.562}, "sites": [["K", "2c", 0.25, 0.25, 0.3602], ["Mg", "2a", 0.75, 0.25, 0], ["P", "2c", 0.25, 0.25, 0.8151]], "relaxed_in": "r²SCAN", "starting_structure": "a calculated one from the Materials Project"}, "ground_state": {"method": "r²SCAN", "program": "dft", "energy_above_hull_meV_per_atom": 0, "magnetic_order": "none"}, "notes_on_the_results": {"notes": ["Two bands meet at the valence top."]}, "run_times": {"this_property": ["r²SCAN single point with band energies, 5 runs (6 atoms, 75 k-points): from 5 s (bands at 1 k-point) to 10 s (bands at 250 k-points) on 4 vCPUs, summing to 41 s.", "r²SCAN single point with band energies, 2 runs (6 atoms, 75 k-points, bands at 320 k-points): 6 to 7 s each on 16 vCPUs (AMD EPYC).", "BoltzTraP2, band interpolation and Boltzmann transport (6 atoms, 6 bands, 732 irreducible k-points): 30 s on 4 vCPUs (AMD EPYC).", "Together these used 8.2 vCPU-minutes."]}}